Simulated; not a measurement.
{"material": "amorphous Si₅₈P₂₄Al₁₈ oxide", "family": "silicate glasses and oxynitrides", "design": {"base": "Si", "second": "Al", "second_percent": 18, "third": "P", "third_percent": 24, "fourth": null, "fourth_percent": 0, "nitrogen": 0}, "nominal_atomic_percent": {"Al": 5.94, "O": 67.0, "P": 7.92, "Si": 19.14}, "method": "One cell of this glass, which learned potentials quenched from the melt and DFT then relaxed. One cell's values scatter about the glass's. Springs kept the hot anions from pairing. So fast a quench leaves more disorder than a real glass has, and the composition may really crystallise or unmix. VASP then calculated the cells in r²SCAN+rVV10 at one k-point, without spin. A cell counts as relaxed if no force is over 0.15 eV/Å. A learned potential proposes how the ions follow a strain or a field, and directions in which it slides are pinned. That can leave one cell's modulus a fifth too high. The moduli are Voigt's averages, an upper bound. Neighbours are counted within 1.32 times the cation's usual distance to its three nearest anions, and their means are over the cations. The mean bond length averages each kind of bond's median. The formation energy is from the elements' crystals and molecules, whose runs had their own cutoff and k-meshes, with no correction. The electrons' responses are plain r²SCAN's. The spectrum is of independent electrons on a finer mesh, with the empty bands raised by HSE06's shift. Tauc's line is fitted where α is 30,000 to 200,000 per cm, and no gap is given where it ends well below the cells' lowest transitions. The index is at 633 nm, from ε∞ in a finite field, with that spectrum's dispersion.", "check_against_measurements": {"summary": "Against measurements on dense films and bulk glasses of oxides and oxynitrides, this method's mean error, and its root-mean-square error in a change, were: density 1% low and 5% (45 cases); Young's modulus 18% low and 21% (29 cases); index 1% high and 3% (34 cases); dielectric constant κ 3% low and 37% (76 cases); Tauc gap 13% low and 23% (31 cases, and 1 with no value). Over amorphous materials of all sorts, they were 1% high and 2% for 50 bond lengths, and 1% high and 13% for 53 coordination numbers. No formation energy or thermal conductivity was compared.", "properties": {"density": {"bar": "met", "least_change_taken_as_resolved": "12%"}, "Young's modulus": {"bar": "missed, with an error in a change of 21% (23% among films), against a bar of 11% and 64% for predicting no change", "least_change_taken_as_resolved": "26%"}, "refractive index": {"bar": "missed, with an error in a change of 4.1% among films, against a bar of 3.5% and 19% for predicting no change", "least_change_taken_as_resolved": "7%"}, "dielectric constant κ": {"bar": "missed, with an error in a change of 37% (45% among films), against a bar of 15% and 90% for predicting no change", "least_change_taken_as_resolved": "45%"}, "Tauc gap": {"bar": "missed, with an error in a change of 23%, against a bar of 9% and 39% for predicting no change", "least_change_taken_as_resolved": "26%"}, "mean bond length": {"bar": "missed, with an error in a change of 2.7% among films, against a bar of 2% and 22% for predicting no change", "least_change_taken_as_resolved": "4%"}, "mean coordination number": {"bar": "missed, with an error in a change of 13% (15% among films), against a bar of 10% and 69% for predicting no change", "least_change_taken_as_resolved": "17%"}}}, "atoms_in_the_cell": {"Al": 6, "O": 67, "P": 8, "Si": 19}, "density_g_per_cm3": 2.406, "youngs_modulus_gpa": 69.617, "mean_coordination": 4.061, "mean_bond_length_angstrom": 1.624, "formation_energy_ev_per_atom": -2.824, "static_dielectric_constant": 4.317, "refractive_index": 1.501, "tauc_gap_ev": 7.284, "bulk_modulus_gpa": 37.743, "shear_modulus_gpa": 29.188, "electronic_dielectric_constant": 2.227, "hse06_gap_between_levels_at_gamma_ev": 6.325, "failures": [], "structure_from_the_learned_potential": {"cubic_cell_side_angstrom": 11.142, "positions_angstrom": {"Al": [[6.853, 7.133, 3.84], [6.4, 8.822, 6.777], [6.589, 2.357, 0.377], [5.533, 9.429, 0.33], [1.711, 2.683, 4.055], [5.228, 2.07, 2.777]], "O": [[5.23, 1.394, 11.011], [8.046, 5.813, 4.328], [9.603, 9.149, 5.093], [3.67, 4.794, 4.871], [0.6, 1.434, 3.45], [0.818, 8.253, 2.525], [3.319, 6.812, 9.364], [5.179, 6.78, 4.077], [10.78, 2.159, 6.116], [3.057, 2.436, 5.048], [9.897, 4.592, 10.627], [2.494, 0.982, 11.06], [4.044, 0.834, 2.787], [7.526, 10.184, 6.585], [5.334, 3.014, 4.223], [8.233, 6.38, 0.238], [2.492, 6.924, 3.908], [1.999, 7.75, 0.278], [0.151, 8.198, 6.998], [1.219, 4.644, 0.441], [7.476, 7.733, 2.364], [0.721, 3.494, 9.385], [0.82, 10.083, 0.538], [0.088, 7.138, 4.588], [5.428, 5.433, 8.505], [6.194, 5.639, 1.611], [9.548, 4.351, 5.808], [6.852, 7.54, 7.814], [3.621, 0.37, 6.493], [0.203, 0.742, 9.773], [9.342, 10.49, 10.063], [9.293, 1.249, 8.336], [7.902, 10.799, 3.933], [8.524, 10.654, 1.316], [6.946, 10.126, 10.608], [3.968, 9.912, 4.387], [4.772, 3.343, 6.678], [3.959, 1.066, 8.874], [0.724, 6.201, 9.631], [1.508, 8.65, 9.01], [3.005, 4.402, 8.547], [10.721, 3.427, 2.176], [8.035, 5.424, 9.007], [7.064, 8.423, 5.035], [6.845, 1.467, 2.192], [2.146, 3.456, 2.57], [0.024, 1.319, 1.029], [5.897, 7.758, 0.159], [10.763, 10.312, 7.965], [0.585, 3.954, 4.624], [4.167, 10.137, 10.638], [4.717, 9.12, 6.765], [7.339, 5.245, 6.614], [2.882, 9.66, 2.067], [0.725, 4.313, 7.004], [5.251, 3.274, 1.494], [5.447, 9.874, 2.043], [2.124, 2.115, 7.572], [9.309, 6.764, 6.278], [1.988, 10.87, 8.243], [4.333, 4.893, 10.834], [9.352, 1.491, 2.778], [7.36, 3.834, 11.026], [0.63, 5.791, 2.627], [7.946, 1.312, 10.872], [3.758, 5.442, 2.233], [2.095, 9.412, 6.295]], "P": [[8.135, 10.964, 10.945], [10.98, 3.588, 5.911], [2.925, 0.812, 7.783], [8.543, 5.539, 5.725], [4.283, 3.362, 5.306], [1.045, 7.026, 3.415], [10.766, 1.89, 2.388], [10.146, 0.228, 8.9]], "Si": [[4.052, 5.376, 9.315], [8.079, 9.743, 5.153], [6.868, 5.979, 8.067], [3.605, 9.907, 5.953], [1.705, 3.59, 8.131], [4.874, 4.827, 1.209], [6.965, 6.966, 1.051], [0.29, 4.777, 10.271], [0.988, 0.455, 0.006], [8.067, 0.469, 2.574], [3.881, 5.955, 3.762], [8.331, 4.997, 10.54], [1.877, 7.349, 9.833], [10.374, 7.914, 5.775], [0.982, 4.326, 1.965], [1.083, 9.444, 7.653], [1.706, 8.964, 1.282], [3.999, 0.574, 10.473], [4.141, 10.372, 2.829]]}}, "structure_relaxed_by_dft": {"cubic_cell_side_angstrom": 11.162, "positions_angstrom": {"Al": [[6.869, 7.149, 3.838], [6.44, 8.85, 6.787], [6.591, 2.36, 0.366], [5.529, 9.443, 0.338], [1.722, 2.674, 4.061], [5.233, 2.071, 2.772]], "O": [[5.223, 1.398, 11.039], [8.066, 5.837, 4.329], [9.641, 9.158, 5.076], [3.682, 4.799, 4.862], [0.592, 1.435, 3.468], [0.824, 8.253, 2.54], [3.325, 6.825, 9.395], [5.193, 6.798, 4.069], [10.782, 2.185, 6.151], [3.063, 2.449, 5.065], [9.911, 4.608, 10.639], [2.487, 0.977, 11.085], [4.046, 0.835, 2.786], [7.582, 10.196, 6.59], [5.326, 3.017, 4.218], [8.215, 6.387, 0.209], [2.502, 6.933, 3.908], [1.997, 7.767, 0.285], [0.159, 8.224, 7.007], [1.204, 4.65, 0.449], [7.479, 7.742, 2.351], [0.728, 3.502, 9.405], [0.81, 10.103, 0.573], [0.111, 7.143, 4.607], [5.439, 5.466, 8.506], [6.197, 5.644, 1.611], [9.598, 4.4, 5.792], [6.893, 7.548, 7.798], [3.619, 0.376, 6.52], [0.183, 0.719, 9.816], [9.33, 10.509, 10.076], [9.323, 1.253, 8.365], [7.93, 10.805, 3.926], [8.54, 10.679, 1.312], [6.951, 10.127, 10.653], [3.967, 9.946, 4.402], [4.782, 3.369, 6.674], [3.943, 1.056, 8.899], [0.732, 6.214, 9.658], [1.514, 8.675, 9.036], [3.016, 4.418, 8.559], [10.742, 3.432, 2.201], [8.043, 5.409, 9.007], [7.093, 8.435, 5.035], [6.852, 1.464, 2.197], [2.15, 3.446, 2.573], [0.036, 1.331, 1.047], [5.878, 7.767, 0.164], [10.771, 10.318, 8.005], [0.606, 3.944, 4.648], [4.169, 10.155, 10.665], [4.761, 9.168, 6.775], [7.376, 5.26, 6.61], [2.884, 9.664, 2.085], [0.727, 4.33, 7.02], [5.267, 3.278, 1.495], [5.447, 9.886, 2.051], [2.138, 2.132, 7.589], [9.332, 6.788, 6.276], [1.958, 10.915, 8.252], [4.354, 4.891, 10.842], [9.373, 1.488, 2.764], [7.371, 3.832, 11.04], [0.648, 5.787, 2.658], [7.932, 1.3, 10.891], [3.761, 5.442, 2.23], [2.116, 9.431, 6.327]], "P": [[8.135, 10.978, 10.968], [11.009, 3.603, 5.928], [2.913, 0.82, 7.802], [8.573, 5.564, 5.721], [4.289, 3.373, 5.308], [1.054, 7.031, 3.428], [10.788, 1.895, 2.399], [10.156, 0.22, 8.927]], "Si": [[4.067, 5.393, 9.325], [8.117, 9.754, 5.15], [6.888, 5.985, 8.063], [3.623, 9.933, 5.975], [1.712, 3.606, 8.147], [4.879, 4.829, 1.202], [6.96, 6.973, 1.04], [0.286, 4.787, 10.29], [0.978, 0.449, 0.023], [8.082, 0.471, 2.574], [3.891, 5.969, 3.759], [8.34, 4.996, 10.544], [1.882, 7.369, 9.857], [10.409, 7.931, 5.782], [0.988, 4.329, 1.975], [1.085, 9.47, 7.677], [1.703, 8.974, 1.296], [3.994, 0.574, 10.499], [4.139, 10.389, 2.841]]}}, "run_times": ["melt and quench on the learned potential PET-MAD-S 1.6 (with VASP's single points, to correct its pressure), 5 runs (100 atoms): 3,708 to 9,952 s each on 4 vCPUs (AMD EPYC, Intel Xeon).", "r²SCAN+rVV10 relaxation in VASP, 6 runs (100 to 103 atoms): 297 to 708 s each on 16 vCPUs (AMD EPYC, Intel Xeon).", "r²SCAN response to a field in VASP, 3 runs (100 to 103 atoms): 1,245 to 1,354 s each on 16 vCPUs (AMD EPYC).", "r²SCAN response to a field in VASP (again, by damped steps, as the Born charges had missed their sum rule) (100 atoms): 2,671 s on 16 vCPUs (AMD EPYC).", "r²SCAN+rVV10 force constants in VASP, 3 runs (100 to 103 atoms): 683 to 1,455 s each on 16 vCPUs (AMD EPYC).", "r²SCAN+rVV10 elastic constants in VASP, 5 runs (100 to 103 atoms): 443 to 1,211 s each on 16 vCPUs (AMD EPYC, Intel Xeon).", "HSE06 levels in VASP, 3 runs (100 to 103 atoms): 135 to 174 s each on 16 vCPUs (AMD EPYC, Intel Xeon).", "r²SCAN optical spectrum in VASP, 3 runs (100 to 103 atoms): 689 to 853 s each on 16 vCPUs (AMD EPYC).", "melt and quench on the learned potential PET-MAD-S 1.6 (103 atoms): 7,393 s on 4 vCPUs (AMD EPYC)."]}